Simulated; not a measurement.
{"molecule": "LaBr", "what": "The cross section and rate for the ionisation of lanthanum monobromide by electrons, with its polarisability, in the gas", "formula": "BrLa", "about": "Each species is calculated as one molecule in vacuum, in its lowest form found. Molecules are chosen to fill series, and some have never been made.", "series": ["The ions of MBr, in the gas", "The ions of LaX, in the gas", "The ions of LaBrₙ, in the gas"], "method": {"structure": "The lowest form found of the neutral, a singlet, from starts that the learned potential OrbMol-v2 proposed. It was relaxed in ωB97X-D3(BJ), in PySCF.", "cross_section": "The binary-encounter-Bethe (BEB) model of Kim and Rudd (Phys. Rev. A 50, 3954), a formula with no fitted constant, on the binding and kinetic energies of Hartree–Fock orbitals from PySCF 2.15.1. Those are in def2-TZVP. The level with the largest share (96%) of the orbital that ωB97X-D3(BJ)'s ion lacks is moved to ωB97M-V's vertical ionisation energy, as is any that lies above that, and the others keep Hartree–Fock's energies, which are often too deep. The rates depend strongly on those levels, so they're rougher than the peak. It's the total over all the ions that a collision gives, but leaves out excitation followed by autoionisation. Orbitals of like energies are listed together. Atoms beyond Ne have that basis uncontracted, and SBKJC core potentials, after Huo and Kim (Chem. Phys. Lett. 319, 576). Ionisation from those cores is left out.", "on_G₀W₀'s_levels": "The same sum, on ωB97X-D3(BJ)'s orbitals in that basis, with their binding energies from PySCF's G₀W₀ (density-fitted, by analytic continuation), and with no level moved. Each estimates a band of the photoelectron spectrum, without spin–orbit coupling, though beyond about 20 eV a real band often breaks up into satellites. Levels that DFT puts deeper than 40 eV only keep DFT's energies, and are marked so. A level's make-up is Löwdin's, in the free atoms' orbitals. Each spin has levels of its own, which only roughly stand for the ion's multiplets.", "dipole_and_polarisability": "ωB97M-V without its VV10 term, in PySCF, with all electrons in x2c-TZVPPall and diffuse functions. The polarisability is the electronic part alone, from the dipole in small static fields."}, "checks_against_measurements": ["On 1 measured peak cross section of a transition metal's compound, BEB on Hartree–Fock's levels is off by 0.30 Å² (2.0%), but that is too few to judge. BEB on G₀W₀'s levels is off by 9.7%.", "The rates, and the cross sections away from the peak, aren't checked.", "On 23 measured first photoelectron bands of transition metals' compounds (mostly closed shells), G₀W₀ is off by a mean of 0.25 eV (2.6%) and at most 0.7 eV, which passes the limit of 5% that was set beforehand. Their deeper levels aren't checked.", "On 16 measured polarisabilities (of hydrides, halides, three metallocenes and OsO4), ωB97M-V is off by a mean of 0.31 Å³ (3.6%), which passes the limit of 6% that was set beforehand, as do its trends. It had no case like this one, so this counts as unchecked."], "doubts": ["Some of these results are doubtful; see the notes after them."], "vertical_ionisation_energy_eV": {"ωB97M-V": 5.63, "PBE0-D3(BJ)": 5.68, "r²SCAN-D4": 5.73, "B2GP-PLYP-D3(BJ)": 5.7, "CCSD(T)": 5.75}, "Hartree–Fock_orbitals_[binding_eV,kinetic_eV,electrons]": [[5.7, 11.2, 2, "moved to the ionisation energy"], [10.7, 16.9, 4], [11.3, 19.9, 2], [25.8, 17.9, 2], [28.3, 24.2, 4], [29.4, 19.9, 2], [49.3, 17.1, 2]], "BEB_cross_section_Å²": {"8 eV": 2.23, "10 eV": 3.67, "12 eV": 5.17, "15 eV": 7.42, "20 eV": 9.78, "30 eV": 11.7, "50 eV": 12.5, "70 eV": 11.9, "100 eV": 10.7, "200 eV": 7.66, "500 eV": 4.17, "1000 eV": 2.46}, "its_peak": {"eV": 46, "Å²": 12.5}, "BEB_rate_coefficient_for_Maxwellian_electrons_m³_per_s": {"kT = 2 eV": {"value": 4.7e-15, "with_the_methods'_highest_and_lowest_ionisation_energies": [4.3e-15, 4.7e-15]}, "kT = 3 eV": {"value": 1.7e-14, "with_the_methods'_highest_and_lowest_ionisation_energies": [1.6e-14, 1.7e-14]}, "kT = 5 eV": {"value": 5.3e-14, "with_the_methods'_highest_and_lowest_ionisation_energies": [5.1e-14, 5.3e-14]}, "kT = 10 eV": {"value": 1.5e-13, "with_the_methods'_highest_and_lowest_ionisation_energies": [1.5e-13, 1.5e-13]}}, "on_G₀W₀'s_levels": {"G₀W₀_levels_[binding_eV,kinetic_eV,electrons,make-up]": [[5.8, 10.5, 2, "67% La 6s, 29% La 5d"], [10.4, 17.1, 4, "91% Br 4p"], [10.8, 20.0, 2, "86% Br 4p"], [22.5, 16.5, 2, "80% Br 4s"], [26.4, 24.4, 4, "100% La 5p"], [26.8, 21.6, 2, "86% La 5p"], [45.0, 17.4, 2, "99% La 5s", "DFT's"]], "BEB_cross_section_Å²": {"8 eV": 2.04, "10 eV": 3.48, "12 eV": 5.2, "15 eV": 7.54, "20 eV": 9.96, "30 eV": 12.1, "50 eV": 13.0, "70 eV": 12.4, "100 eV": 11.1, "200 eV": 7.96, "500 eV": 4.33, "1000 eV": 2.55}, "its_peak": {"eV": 47, "Å²": 13.0}, "BEB_rate_coefficient_for_Maxwellian_electrons_m³_per_s": {"kT = 2 eV": 4.4e-15, "kT = 3 eV": 1.6e-14, "kT = 5 eV": 5.3e-14, "kT = 10 eV": 1.6e-13}, "agreement": "Its first level, at 5.77 eV, is 3% above ωB97M-V's vertical ionisation energy without its spin–orbit shift. Its peak is 4% above that on Hartree–Fock's levels, and its rate at kT = 3 eV is 3% below theirs."}, "in_ωB97M-V": {"dipole_moment_D": 3.92, "mean_polarisability_Å³": 28.2}, "atoms_in_ωB97X-D3(BJ)_Å": "La 0.000 0.000 0.000; Br -2.628 0.048 -0.420", "notes_on_the_results": {"doubts": ["The methods disagree on the spin of LaBr: the triplet is lower in r²SCAN-D4, by up to 0.03 eV. The relaxed LaBr is taken as the singlet in every method.", "In ωB97M-V, LaBr is a mixture of spins (⟨S²⟩ is 0.35, against 0.00 for a pure singlet), and no energy is corrected for that.", "The lowest state of LaBr⁺ at the neutral's structure differs from the neutral's by more than one electron's orbital, so a spectrum's first strong band may be another's."]}, "run_times": ["ωB97X-D3(BJ) relaxations of a neutral species, with its vibrations, and its single points in four functionals and with spin–orbit coupling, and its ions at that structure, its Hartree–Fock orbitals and its dipole in small fields, in PySCF (2 atoms): 343 s on 4 vCPUs (AMD EPYC).", "ωB97X-D3(BJ) single points of a neutral and its cation, with the neutral's Hartree–Fock orbitals and G0W0 levels, in PySCF (2 atoms): 44 s on 4 vCPUs (Intel Xeon)."]}